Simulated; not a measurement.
{"series": "N going under IrAl(110)", "what_changes": "the coverage", "about": "These values are gathered from the members' own records, and the series may have further members that aren't given here. A pair of members is compared in the methods that have both. The methods disagree on it if two put it in opposite orders, each by more than any stated margin, and it's otherwise too close to tell if one is within that margin. Signs are counted likewise. A percentage is null where the mean size is within the margin. Agreement between methods doesn't show that they're right.", "quantities": [{"quantity": "the shallow state's energy over that on the face, in eV", "methods_and_checks": ["Plane-wave PAW DFT in VASP 6.6.1, with its usual datasets at 450 eV. rev-vdW-DF2 made the structures, from the proposals of the learned potential PET-MAD. RPBE, BEEF-vdW and r²SCAN+rVV10 are single points on those, with all lengths scaled to each one's own lattice. The face is an ideal one, in a small cell with no other defect, and energies are electronic unless they say otherwise. The shallow zone is the first 2 to 3 Å under the face, and the deep one the next as many. The values are for one atom going under, while any others stay on the face. Our check against measurements, mostly quoted ones, had only lone atoms in pure metals, with no halogen and only two on a lattice site. It added the interstitials' zero-point energies. For the deepest H's energy against the enthalpy of solution in the bulk, in 14 cases (H), rev-vdW-DF2 was off by a mean 0.11 eV (24% of their mean size), and by 21% in the changes between them, which met our mark. The first figure is 42% in RPBE, 52% in BEEF-vdW and 23% in r²SCAN+rVV10. For the face's state against the deepest, beside the enthalpy of segregation, in 15 cases (C, S, Si and H), rev-vdW-DF2 was off by a mean 0.29 eV (23% of their mean size), and by 56% in the changes between them, which missed our mark. The first figure is 25% in RPBE, 25% in BEEF-vdW and 30% in r²SCAN+rVV10. Those on a lattice site were off by 0.70 eV (50%) and 0.75 eV (79%), against measurements that we had marked beforehand as weak. For the barriers against measured ones, most of which are of diffusion in the bulk and were set beside the inner hop's, in 15 cases (C, H, N and O), rev-vdW-DF2 was off by a mean 0.24 eV (18% of their mean size), and by 34% in the changes between them, which missed our mark. The first figure is 17% in RPBE, 19% in BEEF-vdW and 19% in r²SCAN+rVV10."], "members": [{"member": "2.0 on each nm²", "note": "The deep state has a whole plane of the film shifted sideways by 0.3 Å, so its energy may depend on the slab's size.", "rev-vdW-DF2": 1.96, "RPBE": 2.14, "BEEF-vdW": 2.15, "r²SCAN+rVV10": 2.25}, {"member": "5.9 on each nm²", "note": "The layer has rebuilt the face, with one of the film's atoms 1.5 Å off its clean site. The film's sites are counted from that form, and other such forms may be lower. The state on the face isn't the lowest that was found. A structure with two guests bonded lies 1.24 eV lower, in rev-vdW-DF2 on the structures' mesh, and such structures weren't sought for themselves. The deep state has a whole plane of the film shifted sideways by 0.5 Å, so its energy may depend on the slab's size. The top before the shallow state may be too high, as another route couldn't be settled in DFT. DFT found no saddle between the proposed route's minima. The top before the shallow state is mainly a motion of other atoms than the one that goes in, so its prefactors are rough.", "rev-vdW-DF2": 1.09, "RPBE": 1.11, "BEEF-vdW": 1.16, "r²SCAN+rVV10": 1.32}], "agreement": {"margin": 0.05, "all methods": {"on_each_member's_sign": {"agree": 2, "disagree": 0}, "on_each_pair's_order": {"agree": 1, "disagree": 0}}, "RPBE against rev-vdW-DF2": {"on_each_member's_sign": {"agree": 2, "disagree": 0}, "on_each_pair's_order": {"agree": 1, "disagree": 0}, "mean_difference": 0.1, "mean_absolute_difference_as_percent_of_the_mean_size": 6.6, "mean_absolute_difference_in_changes_between_members_as_percent_of_their_mean_size": 18.4}, "BEEF-vdW against rev-vdW-DF2": {"on_each_member's_sign": {"agree": 2, "disagree": 0}, "on_each_pair's_order": {"agree": 1, "disagree": 0}, "mean_difference": 0.13, "mean_absolute_difference_as_percent_of_the_mean_size": 8.5, "mean_absolute_difference_in_changes_between_members_as_percent_of_their_mean_size": 13.8}, "r²SCAN+rVV10 against rev-vdW-DF2": {"on_each_member's_sign": {"agree": 2, "disagree": 0}, "on_each_pair's_order": {"agree": 1, "disagree": 0}, "mean_difference": 0.26, "mean_absolute_difference_as_percent_of_the_mean_size": 17.0, "mean_absolute_difference_in_changes_between_members_as_percent_of_their_mean_size": 6.9}}}, {"quantity": "the deep state's energy over that on the face, in eV", "methods_and_checks": ["Plane-wave PAW DFT in VASP 6.6.1, with its usual datasets at 450 eV. rev-vdW-DF2 made the structures, from the proposals of the learned potential PET-MAD. RPBE, BEEF-vdW and r²SCAN+rVV10 are single points on those, with all lengths scaled to each one's own lattice. The face is an ideal one, in a small cell with no other defect, and energies are electronic unless they say otherwise. The shallow zone is the first 2 to 3 Å under the face, and the deep one the next as many. The values are for one atom going under, while any others stay on the face. Our check against measurements, mostly quoted ones, had only lone atoms in pure metals, with no halogen and only two on a lattice site. It added the interstitials' zero-point energies. For the deepest H's energy against the enthalpy of solution in the bulk, in 14 cases (H), rev-vdW-DF2 was off by a mean 0.11 eV (24% of their mean size), and by 21% in the changes between them, which met our mark. The first figure is 42% in RPBE, 52% in BEEF-vdW and 23% in r²SCAN+rVV10. For the face's state against the deepest, beside the enthalpy of segregation, in 15 cases (C, S, Si and H), rev-vdW-DF2 was off by a mean 0.29 eV (23% of their mean size), and by 56% in the changes between them, which missed our mark. The first figure is 25% in RPBE, 25% in BEEF-vdW and 30% in r²SCAN+rVV10. Those on a lattice site were off by 0.70 eV (50%) and 0.75 eV (79%), against measurements that we had marked beforehand as weak. For the barriers against measured ones, most of which are of diffusion in the bulk and were set beside the inner hop's, in 15 cases (C, H, N and O), rev-vdW-DF2 was off by a mean 0.24 eV (18% of their mean size), and by 34% in the changes between them, which missed our mark. The first figure is 17% in RPBE, 19% in BEEF-vdW and 19% in r²SCAN+rVV10."], "members": [{"member": "2.0 on each nm²", "note": "The deep state has a whole plane of the film shifted sideways by 0.3 Å, so its energy may depend on the slab's size.", "rev-vdW-DF2": 2.82, "RPBE": 2.88, "BEEF-vdW": 2.92, "r²SCAN+rVV10": 3.27}, {"member": "5.9 on each nm²", "note": "The layer has rebuilt the face, with one of the film's atoms 1.5 Å off its clean site. The film's sites are counted from that form, and other such forms may be lower. The state on the face isn't the lowest that was found. A structure with two guests bonded lies 1.24 eV lower, in rev-vdW-DF2 on the structures' mesh, and such structures weren't sought for themselves. The deep state has a whole plane of the film shifted sideways by 0.5 Å, so its energy may depend on the slab's size. The top before the shallow state may be too high, as another route couldn't be settled in DFT. DFT found no saddle between the proposed route's minima. The top before the shallow state is mainly a motion of other atoms than the one that goes in, so its prefactors are rough.", "rev-vdW-DF2": 2.38, "RPBE": 2.35, "BEEF-vdW": 2.47, "r²SCAN+rVV10": 2.84}], "agreement": {"margin": 0.05, "all methods": {"on_each_member's_sign": {"agree": 2, "disagree": 0}, "on_each_pair's_order": {"agree": 1, "disagree": 0}}, "RPBE against rev-vdW-DF2": {"on_each_member's_sign": {"agree": 2, "disagree": 0}, "on_each_pair's_order": {"agree": 1, "disagree": 0}, "mean_difference": 0.015, "mean_absolute_difference_as_percent_of_the_mean_size": 1.7, "mean_absolute_difference_in_changes_between_members_as_percent_of_their_mean_size": 20.5}, "BEEF-vdW against rev-vdW-DF2": {"on_each_member's_sign": {"agree": 2, "disagree": 0}, "on_each_pair's_order": {"agree": 1, "disagree": 0}, "mean_difference": 0.095, "mean_absolute_difference_as_percent_of_the_mean_size": 3.7, "mean_absolute_difference_in_changes_between_members_as_percent_of_their_mean_size": 2.3}, "r²SCAN+rVV10 against rev-vdW-DF2": {"on_each_member's_sign": {"agree": 2, "disagree": 0}, "on_each_pair's_order": {"agree": 1, "disagree": 0}, "mean_difference": 0.455, "mean_absolute_difference_as_percent_of_the_mean_size": 17.5, "mean_absolute_difference_in_changes_between_members_as_percent_of_their_mean_size": 2.3}}}, {"quantity": "the barrier from the face to the shallow state, in eV", "methods_and_checks": ["Plane-wave PAW DFT in VASP 6.6.1, with its usual datasets at 450 eV. rev-vdW-DF2 made the structures, from the proposals of the learned potential PET-MAD. RPBE, BEEF-vdW and r²SCAN+rVV10 are single points on those, with all lengths scaled to each one's own lattice. The face is an ideal one, in a small cell with no other defect, and energies are electronic unless they say otherwise. The shallow zone is the first 2 to 3 Å under the face, and the deep one the next as many. The values are for one atom going under, while any others stay on the face. Our check against measurements, mostly quoted ones, had only lone atoms in pure metals, with no halogen and only two on a lattice site. It added the interstitials' zero-point energies. For the deepest H's energy against the enthalpy of solution in the bulk, in 14 cases (H), rev-vdW-DF2 was off by a mean 0.11 eV (24% of their mean size), and by 21% in the changes between them, which met our mark. The first figure is 42% in RPBE, 52% in BEEF-vdW and 23% in r²SCAN+rVV10. For the face's state against the deepest, beside the enthalpy of segregation, in 15 cases (C, S, Si and H), rev-vdW-DF2 was off by a mean 0.29 eV (23% of their mean size), and by 56% in the changes between them, which missed our mark. The first figure is 25% in RPBE, 25% in BEEF-vdW and 30% in r²SCAN+rVV10. Those on a lattice site were off by 0.70 eV (50%) and 0.75 eV (79%), against measurements that we had marked beforehand as weak. For the barriers against measured ones, most of which are of diffusion in the bulk and were set beside the inner hop's, in 15 cases (C, H, N and O), rev-vdW-DF2 was off by a mean 0.24 eV (18% of their mean size), and by 34% in the changes between them, which missed our mark. The first figure is 17% in RPBE, 19% in BEEF-vdW and 19% in r²SCAN+rVV10."], "members": [{"member": "2.0 on each nm²", "note": "The deep state has a whole plane of the film shifted sideways by 0.3 Å, so its energy may depend on the slab's size.", "rev-vdW-DF2": 2.07, "RPBE": 2.19, "BEEF-vdW": 2.24, "r²SCAN+rVV10": 2.43}, {"member": "5.9 on each nm²", "note": "The layer has rebuilt the face, with one of the film's atoms 1.5 Å off its clean site. The film's sites are counted from that form, and other such forms may be lower. The state on the face isn't the lowest that was found. A structure with two guests bonded lies 1.24 eV lower, in rev-vdW-DF2 on the structures' mesh, and such structures weren't sought for themselves. The deep state has a whole plane of the film shifted sideways by 0.5 Å, so its energy may depend on the slab's size. The top before the shallow state may be too high, as another route couldn't be settled in DFT. DFT found no saddle between the proposed route's minima. The top before the shallow state is mainly a motion of other atoms than the one that goes in, so its prefactors are rough.", "rev-vdW-DF2": 1.23, "RPBE": 1.23, "BEEF-vdW": 1.26, "r²SCAN+rVV10": 1.36}], "agreement": {"margin": 0.05, "all methods": {"on_each_member's_sign": {"agree": 2, "disagree": 0}, "on_each_pair's_order": {"agree": 1, "disagree": 0}}, "RPBE against rev-vdW-DF2": {"on_each_member's_sign": {"agree": 2, "disagree": 0}, "on_each_pair's_order": {"agree": 1, "disagree": 0}, "mean_difference": 0.06, "mean_absolute_difference_as_percent_of_the_mean_size": 3.6, "mean_absolute_difference_in_changes_between_members_as_percent_of_their_mean_size": 14.3}, "BEEF-vdW against rev-vdW-DF2": {"on_each_member's_sign": {"agree": 2, "disagree": 0}, "on_each_pair's_order": {"agree": 1, "disagree": 0}, "mean_difference": 0.1, "mean_absolute_difference_as_percent_of_the_mean_size": 6.1, "mean_absolute_difference_in_changes_between_members_as_percent_of_their_mean_size": 16.7}, "r²SCAN+rVV10 against rev-vdW-DF2": {"on_each_member's_sign": {"agree": 2, "disagree": 0}, "on_each_pair's_order": {"agree": 1, "disagree": 0}, "mean_difference": 0.245, "mean_absolute_difference_as_percent_of_the_mean_size": 14.8, "mean_absolute_difference_in_changes_between_members_as_percent_of_their_mean_size": 27.4}}}, {"quantity": "the barrier from the shallow state to the deep state, in eV", "methods_and_checks": ["Plane-wave PAW DFT in VASP 6.6.1, with its usual datasets at 450 eV. rev-vdW-DF2 made the structures, from the proposals of the learned potential PET-MAD. RPBE, BEEF-vdW and r²SCAN+rVV10 are single points on those, with all lengths scaled to each one's own lattice. The face is an ideal one, in a small cell with no other defect, and energies are electronic unless they say otherwise. The shallow zone is the first 2 to 3 Å under the face, and the deep one the next as many. The values are for one atom going under, while any others stay on the face. Our check against measurements, mostly quoted ones, had only lone atoms in pure metals, with no halogen and only two on a lattice site. It added the interstitials' zero-point energies. For the deepest H's energy against the enthalpy of solution in the bulk, in 14 cases (H), rev-vdW-DF2 was off by a mean 0.11 eV (24% of their mean size), and by 21% in the changes between them, which met our mark. The first figure is 42% in RPBE, 52% in BEEF-vdW and 23% in r²SCAN+rVV10. For the face's state against the deepest, beside the enthalpy of segregation, in 15 cases (C, S, Si and H), rev-vdW-DF2 was off by a mean 0.29 eV (23% of their mean size), and by 56% in the changes between them, which missed our mark. The first figure is 25% in RPBE, 25% in BEEF-vdW and 30% in r²SCAN+rVV10. Those on a lattice site were off by 0.70 eV (50%) and 0.75 eV (79%), against measurements that we had marked beforehand as weak. For the barriers against measured ones, most of which are of diffusion in the bulk and were set beside the inner hop's, in 15 cases (C, H, N and O), rev-vdW-DF2 was off by a mean 0.24 eV (18% of their mean size), and by 34% in the changes between them, which missed our mark. The first figure is 17% in RPBE, 19% in BEEF-vdW and 19% in r²SCAN+rVV10."], "members": [{"member": "2.0 on each nm²", "note": "The deep state has a whole plane of the film shifted sideways by 0.3 Å, so its energy may depend on the slab's size.", "rev-vdW-DF2": 1.18, "RPBE": 1.08, "BEEF-vdW": 1.09, "r²SCAN+rVV10": 1.32}, {"member": "5.9 on each nm²", "note": "The layer has rebuilt the face, with one of the film's atoms 1.5 Å off its clean site. The film's sites are counted from that form, and other such forms may be lower. The state on the face isn't the lowest that was found. A structure with two guests bonded lies 1.24 eV lower, in rev-vdW-DF2 on the structures' mesh, and such structures weren't sought for themselves. The deep state has a whole plane of the film shifted sideways by 0.5 Å, so its energy may depend on the slab's size. The top before the shallow state may be too high, as another route couldn't be settled in DFT. DFT found no saddle between the proposed route's minima. The top before the shallow state is mainly a motion of other atoms than the one that goes in, so its prefactors are rough.", "rev-vdW-DF2": 1.77, "RPBE": 1.74, "BEEF-vdW": 1.76, "r²SCAN+rVV10": 2.01}], "agreement": {"margin": 0.05, "all methods": {"on_each_member's_sign": {"agree": 2, "disagree": 0}, "on_each_pair's_order": {"agree": 1, "disagree": 0}}, "RPBE against rev-vdW-DF2": {"on_each_member's_sign": {"agree": 2, "disagree": 0}, "on_each_pair's_order": {"agree": 1, "disagree": 0}, "mean_difference": -0.065, "mean_absolute_difference_as_percent_of_the_mean_size": 4.4, "mean_absolute_difference_in_changes_between_members_as_percent_of_their_mean_size": 11.9}, "BEEF-vdW against rev-vdW-DF2": {"on_each_member's_sign": {"agree": 2, "disagree": 0}, "on_each_pair's_order": {"agree": 1, "disagree": 0}, "mean_difference": -0.05, "mean_absolute_difference_as_percent_of_the_mean_size": 3.4, "mean_absolute_difference_in_changes_between_members_as_percent_of_their_mean_size": 13.6}, "r²SCAN+rVV10 against rev-vdW-DF2": {"on_each_member's_sign": {"agree": 2, "disagree": 0}, "on_each_pair's_order": {"agree": 1, "disagree": 0}, "mean_difference": 0.19, "mean_absolute_difference_as_percent_of_the_mean_size": 12.9, "mean_absolute_difference_in_changes_between_members_as_percent_of_their_mean_size": 16.9}}}]}